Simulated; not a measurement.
{"formula": "(H3O)ReO4", "space_group": "P-1", "property": "effective masses", "method": {"name": "r²SCAN+rVV10 without spin–orbit coupling or phonons, as the bare bands' conductivity masses, averaged over each edge's carriers at 300 K", "program": "The DFT code and BoltzTraP2 26.3.1"}, "notes": ["A carrier's mass is the harmonic mean over directions.", "The distance to the next band is the least at one k-point, among the states within 0.1 eV of the edge.", "Values are capped at 50 mₑ. A heavier mass is only rough, and the interpolation's noise can make it far too light.", "Coordinates of k are in the reciprocal axes of the conventional cell.", "The remaining notes are on the crystal's structure and ground state.", "In a crystal of molecules, the gap in r²SCAN+rVV10 was typically 35 to 45% narrower than by G₀W₀ in our tests."], "structure": {"cell": {"a": 5.743, "b": 6.097, "c": 6.968, "alpha": 63.88, "beta": 67.56, "gamma": 87.87}, "sites": [["Re", "2i", 0.1354, 0.3819, 0.2463], ["O", "2i", 0.1539, 0.5695, 0.5956], ["O", "2i", 0.09, 0.2546, 0.0811], ["O", "2i", 0.2587, 0.1754, 0.4353], ["O", "2i", 0.3413, 0.6621, 0.065], ["O", "2i", 0.3654, 0.1091, 0.7812], ["H", "2i", 0.2611, 0.1866, 0.8801], ["H", "2i", 0.3165, 0.1407, 0.6477], ["H", "2i", 0.3473, 0.9258, 0.8861]], "relaxed_in": "r²SCAN+rVV10", "starting_structure": "a calculated one from the Alexandria database"}, "values": {"electron_mass_mₑ": 4.5, "electron_masses_by_direction_mₑ": {"at 11° from [110]": 2.8, "at 15° from [1−10]": 3.3, "normal to the ab plane": "over 50"}, "electron_density_of_states_mass_mₑ": 6.0, "effective_density_of_conduction_states_at_300_K_per_cm3": 3.7e+20, "conduction_bottom_at": "Γ", "distance_to_the_next_conduction_band_eV": 0.04, "hole_mass_mₑ": 6.4, "hole_masses_by_direction_mₑ": {"at 13° from [1−11]": 4.1, "at 8° from [11−1]": 6.0, "at 13° from [1−1−1]": 17}, "hole_density_of_states_mass_mₑ": 9.0, "effective_density_of_valence_states_at_300_K_per_cm3": 6.7e+20, "valence_top_at": "near k = (0.09, 0.12, −0.34)", "distance_to_the_next_valence_band_eV": 0.0}, "ground_state": {"method": "r²SCAN+rVV10", "program": "dft", "energy_above_hull_meV_per_atom": 0, "magnetic_order": "none"}, "notes_on_the_results": {"notes": ["Electrons, whose edge lies at Γ: 2.83 mₑ at 11° from [110], 3.33 at 15° from [1−10] and 74 normal to the ab plane, with a harmonic mean of 4.50. Their density-of-states mass, with all bands and valleys, is 5.97 mₑ. At the edge's own wavevector, the next band lies 0.18 eV higher. Among the states within 0.1 eV of the edge, that vertical distance falls to about 0.04 eV."], "on_the_method": {"known_error": "We have no test on crystals of molecules or on bands as narrow as its electrons' and holes', whose masses depend strongly on the functional, and whose real carriers often hop as small polarons."}}, "run_times": {"this_property": ["r²SCAN+rVV10 single point with band energies, 6 runs (18 atoms, 4×4×4 k-mesh): from 6 s (bands at 7 k-points) to 18 s (bands at 320 k-points) on 16 vCPUs (Intel Xeon), summing to 70 s.", "BoltzTraP2, band interpolation and Boltzmann transport (18 atoms, 10 bands, 409 irreducible k-points): 16 s on 4 vCPUs (Intel Xeon).", "Together these used 20 vCPU-minutes."]}}